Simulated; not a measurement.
{"formula": "Cs3Al2P3", "space_group": "P2_1/m", "property": "relaxed structure and formation energy", "method": {"name": "r²SCAN+rVV10", "program": "dft"}, "notes": ["A learned potential took the relaxation's first steps, and DFT finished it. No distortion of lower symmetry was looked for, except any that an order of spins or orbitals brings, so the crystal may be unstable against one.", "The hull is built from a list of measured and predicted phases of these elements, in the same method. Most of those were relaxed by a learned potential and then loosely by DFT, which in a few left the potential's cell as it was.", "A label such as Cs1 counts that element's sites, in the structure's order.", "The formation energy is relative to bcc Cs, fcc Al and black P (measured enthalpies usually start from red P or else from white P, which lies higher).", "Our list of phases has no other structure of this formula, so none was compared.", "The gap in r²SCAN+rVV10 is typically 20 to 30% too narrow, by our tests."], "structure": {"cell": {"a": 7.932, "b": 5.881, "c": 10.639, "beta": 109.47}, "sites": [["Cs", "2e", 0.0264, 0.25, 0.1463], ["Cs", "2e", 0.3486, 0.25, 0.9395], ["Cs", "2e", 0.9629, 0.25, 0.5954], ["Al", "4f", 0.4903, 0.5, 0.3512], ["P", "2e", 0.3338, 0.25, 0.4652], ["P", "2e", 0.6645, 0.25, 0.2726], ["P", "2e", 0.7025, 0.25, 0.8072]], "relaxed_in": "r²SCAN+rVV10", "before_relaxation": {"source": "a guess, made by putting other elements into another crystal's structure, and relaxing or resizing it with learned potentials", "space_group": "P2_1/m", "cell": {"a": 7.977, "b": 5.929, "c": 10.733, "beta": 109.55}, "sites": [["Cs", "2e", 0.0279, 0.25, 0.1488], ["Cs", "2e", 0.3493, 0.25, 0.9349], ["Cs", "2e", 0.9586, 0.25, 0.5916], ["Al", "4f", 0.4876, 0.5002, 0.3513], ["P", "2e", 0.3353, 0.25, 0.4669], ["P", "2e", 0.6577, 0.25, 0.2709], ["P", "2e", 0.7067, 0.25, 0.8049]]}}, "values": {"formation_energy_eV_per_atom": -0.757, "energy_above_hull_meV_per_atom": 0, "cohesive_energy_eV_per_atom": 3.32, "band_gap_eV": 1.52, "gap_is_direct": true, "least_direct_gap_eV": 1.52, "density_g_per_cm3": 3.87, "volume_Å3_per_atom": 29.24, "magnetic_order": "none", "dimensions_of_bonding": 3, "is_polar": false, "nearest_neighbours_Å": {"Al–P": 2.35, "Cs–P": 3.46}, "neighbours": {"Cs1": "5 P at 3.46 to 3.67 Å [distorted CsP₅ trigonal bipyramid]", "Cs2": "6 P at 3.53 to 4.10 Å, 6 Cs at 3.74 to 4.06 Å and 2 Al at 4.00 Å [1 more P at 4.84 Å]", "Cs3": "7 P at 3.46 to 4.07 Å, 5 Cs (2 at 3.73, 1 at 3.91 and 2 at 4.01 Å) and 4 Al (2 at 4.06 and 2 at 4.10 Å) [1 more P at 4.71 Å]", "Al": "4 P at 2.35 to 2.49 Å and 2 Al at 2.94 Å [AlP₄ tetrahedron, angles 102 to 117°]", "P1": "4 Al (2 at 2.47 and 2 at 2.49 Å) and 4 Cs (1 at 3.46, 1 at 3.65 and 2 at 3.69 Å)", "P2 and P3": "2 Al at 2.35 to 2.37 Å (77° apart) and 7 Cs at 3.46 to 4.10 Å"}, "shortest_distances_of_other_pairs_Å": {"Cs–Al": 3.89}, "lowest_mixture_of_other_formulas": [{"formula": "Cs3AlP2", "space_group": "P2_1/c", "share_of_atoms": 0.75, "formation_energy_eV_per_atom": -0.646, "structure_is_from": "the Materials Project"}, {"formula": "AlP", "space_group": "F-43m", "share_of_atoms": 0.25, "formation_energy_eV_per_atom": -0.729, "structure_is_from": "the Materials Project"}], "energy_above_that_mixture_meV_per_atom": -90}, "notes_on_the_results": {"notes": ["Through its 4 P, Al shares edges with 3 Al, and corners with 2 Al (Al–P–Al 120°). That count leaves out Cs.", "The relaxed crystal is itself among the listed phases, one built by analogy with a form of K₃Al₂As₃.", "No moments survive from a start with parallel spins.", "The band gap is direct, at the zone-boundary point k = (0.5, 0, 0). Here k is in the reciprocal axes of the conventional cell."], "on_the_method": {"known_error": "On compounds with a large volume per atom in our tests, it missed measured formation enthalpies by 0.06 eV per atom and volumes by 1.7% on average. Its competing phases and elements may have used any of our builds. Put on one zero, their energies agreed within 0.13 meV per atom in nine of ten, but about one magnetic run in fifty ended in another state."}}, "run_times": {"relaxation_and_ground_state": ["The learned potential PET-MAD, first guess at the structure, which DFT may not use (16 atoms): 12 s on 4 vCPUs (AMD EPYC).", "r²SCAN+rVV10 single point, 2 runs (16 atoms): 8 s (24 k-points, spin-polarised) and 12 s (96 k-points) on 16 vCPUs.", "r²SCAN+rVV10 relaxation (16 atoms, 24 k-points, 5 steps): 6 s on 16 vCPUs (AMD EPYC).", "r²SCAN+rVV10 single point with band energies, 3 runs (16 atoms, 24 k-points): from 6 s (bands at 17 k-points) to 10 s (bands at 63 k-points) on 16 vCPUs, summing to 23 s.", "Together these used 14 vCPU-minutes."]}}